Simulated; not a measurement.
{"formula": "NaBa3Ir2O9", "space_group": "P6_3/mmc", "property": "Mössbauer parameters", "of": {"nucleus": "193Ir"}, "method": {"name": "r²SCAN", "program": "dft", "known_error": "These runs use the DFT code's usual PAW data, as the ground state did."}, "notes": ["The hyperfine field rests on the calculated magnetic order, leaves out its orbital and dipolar parts, which can be as large, and isn't given as a value. It has hardly been tested at this nucleus, and may be several times off.", "Spin–orbit coupling is left out, which can move the gradients at and beside Ir. In our tests it moved some heavy elements' by next to nothing, and Bi's in Bi₂Se₃ by over half.", "The gradients are those of the magnetic state, whose order, uneven filling of the orbitals or slight distortion can give a site a gradient or an asymmetry that the structure's symmetry forbids.", "The gradient at Ir depends on how its open d shell is filled, which spin–orbit coupling, left out here, can change. In our tests on four salts of Fe with nearly degenerate d orbitals, the splittings were mostly 1.6 to 3 times too large.", "The remaining notes are on the crystal's structure and ground state.", "The ground state's two gaps alone don't show whether spin–orbit coupling has inverted the bands.", "With spin–orbit coupling a gap in r²SCAN is usually too narrow, unless the bands are inverted, so it needn't be nearer the real one than the gap without.", "The magnetic orders were compared without spin–orbit coupling, which is strong on Ir, and can change which is lowest.", "r²SCAN can choose the wrong magnetic order, or give one to a crystal that really has none."], "caution": "The crystal's structure or ground state is in some doubt; see the notes after the results.", "structure": {"cell": {"a": 5.9, "c": 14.39}, "sites": [["Na", "2a", 0, 0, 0], ["Ba", "2b", 0, 0, 0.25], ["Ba", "4f", "1/3", "2/3", 0.0888], ["Ir", "4f", "1/3", "2/3", 0.6594], ["O", "6h", 0.5111, 0.0222, 0.25], ["O", "12k", 0.1784, 0.3568, 0.5894]], "relaxed_in": "r²SCAN", "starting_structure": "a calculated one from the Materials Project"}, "values": {"sites": {"Ir": {"isomer_shift_mm_per_s": 0.62, "quadrupole_splitting_mm_per_s": -2.28, "Vzz_1e21_V_per_m2": -14.8, "asymmetry": 0, "Vzz_axis": "along c", "contact_hyperfine_field_T": null}}}, "ground_state": {"method": "r²SCAN", "program": "dft", "energy_above_hull_meV_per_atom": 0, "magnetic_order": "antiferromagnetic"}, "notes_on_the_results": {"notes": ["The parameters are for atoms at rest. Velocities are for the γ ray of 73 keV. The splitting has the sign of eQVzz, for the ground level's tabulated quadrupole moment Q of +751 mb (Stone, IAEA, INDC(NDS)-0833, 2021).", "At Ir the calculation gives a contact hyperfine field of size 76.0 T.", "By Löwdin's projections in the DFT code, Ir's d orbitals hold 6.70 electrons, and dxy + dx²−y² − (dxz + dyz)/2 − dz² is −0.17, with z along the axis of Vzz. These counts move charge from anions to cations, so they compare only between sites with like neighbours, and to about 0.03 electron. A positive imbalance makes Vzz more positive, but uneven p orbitals, which aren't counted, often outweigh it.", "The isomer shift is against Ir metal, from the density at the nucleus by a straight line that is fitted to the measured shifts of 7 sites. So few sites make the known error itself unsure, and five of them are complex ions, which we calculated in salts of our own choice.", "The remaining notes are on the crystal's structure and ground state.", "The crystal's relaxation began in space group C2/c with 30 atoms in the primitive cell, and ended within 0.03 Å of the higher symmetry of space group P6_3/mmc.", "Against the structure on which the magnetic orders were first compared, the lowest one's relaxation shifts atoms by up to 0.06 Å.", "Without a U, the gap in r²SCAN of a compound with moments on an open d shell can be several times too narrow."]}, "run_times": {"this_property": ["r²SCAN single point with electric field gradients (30 atoms, 96 k-points, spin-polarised): 3.6 min on 16 vCPUs (Intel Xeon).", "r²SCAN single point (30 atoms, 96 k-points, spin-polarised): 97 s on 16 vCPUs (AMD EPYC).", "Together these used 83 vCPU-minutes."]}}